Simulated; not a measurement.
{"material": "amorphous Si₉₅Al₅ oxynitride with 50% N", "nominal_atomic_percent": {"Al": 1.94, "N": 30.62, "O": 30.62, "Si": 36.82}, "how_its_cells_were_made": "The learned potential PET-MAD-S 1.6 cooled 6 melts of about 98 atoms (starting temperature 4000 to 4300 K) at 87 to 94 K/ps, with its pressure corrected to DFT's, to 45% of their starting temperature, and then to 300 K in a few ps. VASP, in r²SCAN+rVV10 without spin, then relaxed each glass's atoms and volume at 0 K. Springs kept the hot anions from pairing. So fast a quench leaves more disorder than a real glass has, and the composition may really crystallise or unmix.", "cell": "Number 4 of 6. One cell's values scatter about the glass's.", "atoms_in_the_cell": {"Al": 2, "N": 30, "O": 30, "Si": 36}, "structure": {"method": "A learned potential's quench, last relaxed in r²SCAN+rVV10 by our DFT code.", "cubic_cell_side_angstrom": 10.625, "positions_angstrom": {"Al": [[7.09, 6.74, 1.57], [10.05, 3.1, 4.77]], "N": [[8.06, 7.01, 5.36], [1.02, 7.0, 10.3], [8.98, 2.55, 2.26], [2.95, 3.14, 1.9], [8.9, 0.75, 8.36], [2.61, 7.17, 4.94], [7.46, 7.04, 8.05], [10.33, 6.98, 4.58], [7.16, 0.3, 3.23], [5.91, 6.91, 10.5], [5.78, 2.01, 1.17], [9.05, 1.53, 5.42], [5.07, 4.11, 0.14], [8.92, 8.62, 9.97], [0.78, 8.95, 1.17], [3.17, 2.05, 10.27], [0.38, 2.24, 0.81], [8.0, 3.36, 10.14], [6.73, 2.65, 3.83], [3.7, 10.03, 5.07], [2.74, 2.78, 7.56], [2.4, 1.92, 4.64], [2.84, 4.29, 4.85], [7.28, 4.53, 1.66], [8.84, 4.41, 4.19], [6.33, 0.72, 5.89], [3.55, 6.32, 9.56], [1.28, 9.02, 4.0], [4.99, 1.09, 8.33], [0.64, 3.53, 3.38]], "O": [[9.31, 9.42, 6.32], [1.77, 4.37, 10.41], [7.11, 4.89, 6.35], [8.69, 9.04, 3.83], [0.5, 0.51, 6.92], [1.86, 8.91, 6.8], [1.25, 5.31, 8.08], [4.63, 5.79, 6.22], [8.41, 6.55, 2.68], [2.35, 0.2, 2.6], [0.52, 9.41, 9.01], [6.11, 8.93, 4.63], [9.51, 5.46, 7.04], [10.07, 4.76, 1.1], [8.32, 6.24, 0.02], [9.92, 3.29, 8.38], [4.41, 9.15, 9.63], [5.26, 9.27, 7.18], [2.58, 0.2, 8.47], [0.59, 3.56, 6.14], [5.19, 3.14, 6.43], [8.76, 0.49, 0.33], [1.55, 6.63, 2.47], [6.81, 9.95, 9.36], [5.59, 4.85, 8.41], [7.25, 2.6, 7.73], [10.3, 0.26, 2.56], [4.57, 1.11, 3.26], [3.38, 7.88, 1.06], [6.64, 8.35, 2.11]], "Si": [[3.33, 5.77, 5.33], [6.03, 1.47, 2.76], [5.63, 4.64, 6.83], [8.02, 6.16, 6.81], [3.21, 0.62, 3.93], [1.17, 7.3, 3.9], [7.87, 3.61, 3.07], [7.71, 7.37, 9.58], [4.23, 2.75, 0.8], [0.04, 8.47, 10.25], [7.13, 9.22, 3.37], [9.19, 8.27, 5.15], [2.29, 3.27, 3.49], [8.9, 6.09, 4.13], [6.56, 3.38, 0.52], [1.9, 2.87, 0.43], [0.02, 4.43, 7.47], [5.36, 9.9, 5.68], [3.34, 1.65, 8.59], [5.35, 10.03, 8.62], [10.43, 3.43, 1.97], [0.98, 9.94, 2.56], [8.6, 4.69, 0.48], [2.45, 8.9, 5.29], [8.54, 2.47, 8.69], [4.31, 7.72, 10.36], [9.51, 0.41, 6.7], [9.69, 1.23, 1.43], [1.36, 10.08, 7.81], [5.02, 5.46, 9.76], [7.49, 1.28, 4.69], [1.77, 7.55, 1.14], [5.93, 1.86, 7.12], [1.89, 5.73, 9.53], [2.32, 2.98, 6.01], [8.4, 10.25, 9.6]]}}, "density": {"method": "The volume that VASP's r²SCAN+rVV10 gave after the learned potential's quench.", "known_error": "It was 4% from the measured density (root mean square) in 45 oxide glasses and dense films.", "g_per_cm3": 2.72}, "thermal_conductivity": {"method": "Calculated by the harmonic theory of Allen and Feldman, in r²SCAN+rVV10 without spin, by our plane-wave PAW DFT code. That relaxed the cell's atoms again at its volume, to 0.003 eV/Å, and found its force constants by perturbation theory, at 500 eV and Γ. They were interpolated to 4×4×4 wavevectors, with the long-ranged forces of the Born charges. A mode's diffusivity sums its couplings to the others by the heat flux, and we gave that sum's delta function a Gaussian's standard deviation of 1.7 meV, which is four spacings of the lower half of the modes. The modes have Bose–Einstein statistics, and the structure is frozen at every temperature. Anharmonicity, the long free paths of sound waves, any electrons' heat and a film's interfaces are left out.", "known_error": "It usually reads low, and it failed its check on films. For about 55 bulk oxide glasses at room temperature, it gave a median 0.8 of the measured value, and 0.65 to 1.1 for eight in ten. About a quarter of those were measured as diffusivities, which we multiplied by our own heat capacities. For 19 oxide and nitride films the median was 0.8 too, but that range was 0.5 to 1.6, and it predicted the changes between one laboratory's films no better than assuming none. In–Zn and In–Ga–Zn oxides read 0.45 to 0.75, and no oxide of Hf or Zr could be checked. Other temperatures are nearly unchecked, and the cold values can be much lower still, as Si₃N₄'s was at 100 K.", "at_300_k_w_per_m_k": 1.21, "along_x_y_and_z_at_300_k_w_per_m_k": [1.23, 1.12, 1.27], "by_temperature_w_per_m_k": {"100 K": 0.487, "150 K": 0.754, "200 K": 0.951, "250 K": 1.1, "300 K": 1.21, "400 K": 1.35, "500 K": 1.44, "600 K": 1.5}}, "dielectric_response": {"method": "Perturbation theory in r²SCAN+rVV10 by our DFT code, on a shifted 2×2×2 mesh, with the ions' part from the harmonic modes at Γ. One soft mode can dominate that part in a cell.", "known_error": "These weren't themselves checked against measurements. In 356 oxide cells both constants were a median 2% above those of a method in VASP, whose static constant erred by about 25% against measured oxides. That one was 1.6 to 1.8 times too high for five of nine films with much La or Zr, and only 0.4 to 0.6 of the four highest measured constants, those of Nb₂O₅, SrTa₂O₆, LaLuO₃ and a bismuth borate.", "electronic_dielectric_constant": 3.11, "static_dielectric_constant": 6.25, "mean_born_charges_e": {"Al": 2.85, "N": -2.2, "O": -1.87, "Si": 3.23}}, "run_times": ["r²SCAN+rVV10 relaxation, perturbation theory with a field and Allen–Feldman sums in our DFT code (98 atoms): 365 s on 16 vCPUs (AMD EPYC)."]}